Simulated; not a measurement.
{"formula": "Sr3TaO6", "space_group": "P2_1/c", "property": "phonon spectrum", "method": {"name": "harmonic phonons by finite displacements in r²SCAN", "program": "Our DFT code for the forces and phonopy 4.13 for the interpolation, with our own scripts for the force constants and sums", "known_error": "In our tests of r²SCAN, 11 of 136 crystals with a measured structure had an imaginary mode, and in 7 crystals whose lowest mode was at 20i to 73i cm⁻¹, VASP's lay within 9 cm⁻¹ of it."}, "notes": ["The force constants are from frozen waves at 8 distinct wavevectors, on a superlattice that is at least 11 Å across.", "The electrons are smeared by 0.15 eV, which weakens any anomaly that comes from the Fermi surface.", "The zone's boundary is listed only where a wave doubles the cell.", "The k-points can move a metal's low modes far: in our tests a denser mesh raised one by half in one metal, and made a large imaginary one real in another.", "The spectrum is that of this magnetic state, and weak moments that the real metal lacks could hide an instability.", "The dispersion's lines are in the reciprocal axes of the conventional cell, and run from Γ up to the wave that doubles the primitive cell. A point with * is interpolated, which is least sure for the lowest branches, and can make a real mode imaginary.", "A negative frequency is an imaginary one.", "Wavevectors q are in the reciprocal axes of the conventional cell.", "The values leave out spin–orbit coupling.", "The remaining notes are on the crystal's structure and ground state.", "r²SCAN can give a metal moments that are too large, or that the real one lacks, and can choose the wrong order."], "caution": "Some of these results are doubtful; see the notes after them.", "structure": {"cell": {"a": 5.89, "b": 6.157, "c": 10.216, "beta": 124.61}, "sites": [["Sr", "2a", 0, 0, 0], ["Sr", "4e", 0.2226, 0.0535, 0.7415], ["Ta", "2d", 0.5, 0, 0.5], ["O", "4e", 0.1799, 0.1772, 0.4523], ["O", "4e", 0.2586, 0.7359, 0.4293], ["O", "4e", 0.392, 0.0537, 0.2793]], "relaxed_in": "r²SCAN", "starting_structure": "a calculated one from the Alexandria database"}, "values": {"has_imaginary_modes": true, "most_imaginary_frequency_cm-1": -142, "most_imaginary_at": "Γ", "highest_frequency_cm-1": 735, "optical_frequencies_at_gamma_cm-1": [-142, -121, -85, -83, 73, 80, 84, 86, 93, 97, 104, 112, 116, 122, 123, 128, 143, 148, 148, 165, 165, 177, 178, 187, 187, 188, 194, 195, 204, 204, 217, 240, 244, 256, 257, 285, 306, 317, 333, 344, 354, 389, 401, 408, 432, 472, 473, 480, 487, 504, 505, 519, 531, 544, 568, 699, 735], "frequencies_at_zone_boundary_cm-1": {"q = (1/2, 1/2, 1/2)": [-135, -135, -92, -92, 58, 58, 75, 75, 78, 78, 92, 92, 107, 107, 112, 112, 113, 113, 131, 131, 144, 144, 167, 167, 167, 167, 173, 173, 196, 196, 209, 209, 227, 227, 243, 243, 277, 277, 305, 305, 332, 332, 343, 343, 378, 378, 428, 428, 471, 471, 487, 487, 499, 499, 532, 532, 572, 572, 697, 697], "q = (1/2, 0, 1/2)": [-133, -133, -60, -60, 58, 58, 63, 63, 72, 72, 94, 94, 104, 104, 108, 108, 119, 119, 142, 142, 153, 153, 159, 159, 164, 164, 177, 177, 188, 188, 204, 204, 214, 214, 252, 252, 271, 271, 296, 296, 317, 317, 347, 347, 386, 386, 418, 418, 474, 474, 486, 486, 524, 524, 531, 531, 559, 559, 698, 698], "q = (0, 1/2, 0)": [-127, -127, -66, -66, 59, 59, 61, 61, 81, 81, 93, 93, 99, 99, 120, 120, 129, 129, 142, 142, 146, 146, 158, 158, 167, 167, 175, 175, 194, 194, 202, 202, 208, 208, 239, 239, 266, 266, 297, 297, 323, 323, 361, 361, 399, 399, 404, 404, 480, 480, 485, 485, 516, 516, 530, 530, 554, 554, 697, 697], "q = (1/2, 0, 0)": [-116, -98, -74, -62, 5, 44, 56, 69, 72, 78, 94, 94, 98, 112, 113, 122, 125, 136, 137, 140, 146, 146, 151, 153, 160, 171, 175, 177, 185, 186, 204, 206, 221, 231, 243, 252, 255, 279, 295, 297, 316, 337, 340, 348, 379, 382, 413, 426, 470, 472, 492, 493, 526, 530, 542, 544, 544, 544, 693, 694], "q = (1/2, 1/2, 0)": [-115, -115, -84, -84, 46, 46, 73, 73, 79, 79, 85, 85, 100, 100, 111, 111, 120, 120, 140, 140, 155, 155, 165, 165, 170, 170, 175, 175, 194, 194, 201, 201, 224, 224, 243, 243, 276, 276, 301, 301, 313, 313, 369, 369, 376, 376, 418, 418, 472, 472, 499, 499, 499, 499, 532, 532, 569, 569, 692, 692], "q = (0, 1/2, 1/2)": [-107, -107, -74, -74, 46, 46, 64, 64, 77, 77, 98, 98, 105, 105, 113, 113, 136, 136, 143, 143, 146, 146, 150, 150, 168, 168, 184, 184, 194, 194, 202, 202, 204, 204, 240, 240, 263, 263, 300, 300, 342, 342, 346, 346, 391, 391, 408, 408, 476, 476, 496, 496, 525, 525, 533, 533, 540, 540, 694, 694], "q = (0, 0, 1/2)": [-99, -99, -84, -84, 49, 49, 62, 62, 73, 73, 94, 94, 103, 103, 116, 116, 126, 126, 136, 136, 142, 142, 160, 160, 167, 167, 178, 178, 190, 190, 206, 206, 214, 214, 246, 246, 251, 251, 294, 294, 321, 321, 348, 348, 401, 401, 415, 415, 471, 471, 493, 493, 504, 504, 529, 529, 548, 548, 716, 716]}, "dispersion_cm-1": {"(ζ, 0, 0)": {"ζ = 0": [-142, -121, -85, -83, 0, 0, 0, 73, 80, 84, 86, 93, 97, 104, 112, 116, 122, 123, 128, 143, 148, 148, 165, 165, 177, 178, 187, 187, 188, 194, 195, 204, 204, 217, 240, 244, 256, 257, 285, 306, 317, 333, 344, 354, 389, 401, 408, 432, 472, 473, 480, 487, 504, 505, 519, 531, 544, 568, 699, 735], "ζ = 1/4*": [-128, -111, -76, -67, 44, 46, 60, 68, 78, 78, 89, 90, 97, 110, 110, 121, 123, 129, 131, 134, 140, 151, 156, 168, 171, 173, 173, 183, 184, 191, 201, 203, 210, 224, 246, 246, 259, 265, 290, 296, 312, 325, 342, 354, 386, 407, 413, 417, 471, 473, 487, 490, 515, 520, 523, 531, 544, 563, 696, 718], "ζ = 1/2": [-116, -98, -74, -62, 5, 44, 56, 69, 72, 78, 94, 94, 98, 112, 113, 122, 125, 136, 137, 140, 146, 146, 151, 153, 160, 171, 175, 177, 185, 186, 204, 206, 221, 231, 243, 252, 255, 279, 295, 297, 316, 337, 340, 348, 379, 382, 413, 426, 470, 472, 492, 493, 526, 530, 542, 544, 544, 544, 693, 694]}, "(0, ζ, 0)": {"ζ = 0": [-142, -121, -85, -83, 0, 0, 0, 73, 80, 84, 86, 93, 97, 104, 112, 116, 122, 123, 128, 143, 148, 148, 165, 165, 177, 178, 187, 187, 188, 194, 195, 204, 204, 217, 240, 244, 256, 257, 285, 306, 317, 333, 344, 354, 389, 401, 408, 432, 472, 473, 480, 487, 504, 505, 519, 531, 544, 568, 699, 735], "ζ = 1/4*": [-136, -122, -75, -73, 35, 41, 65, 71, 73, 77, 89, 89, 104, 105, 113, 116, 122, 128, 131, 141, 145, 152, 164, 169, 170, 172, 173, 184, 194, 194, 198, 202, 210, 210, 239, 242, 262, 262, 291, 296, 313, 335, 354, 356, 389, 404, 405, 422, 477, 477, 482, 487, 508, 511, 523, 530, 543, 567, 693, 722], "ζ = 1/2": [-127, -127, -66, -66, 59, 59, 61, 61, 81, 81, 93, 93, 99, 99, 120, 120, 129, 129, 142, 142, 146, 146, 158, 158, 167, 167, 175, 175, 194, 194, 202, 202, 208, 208, 239, 239, 266, 266, 297, 297, 323, 323, 361, 361, 399, 399, 404, 404, 480, 480, 485, 485, 516, 516, 530, 530, 554, 554, 697, 697]}, "(0, 0, ζ)": {"ζ = 0": [-142, -121, -85, -83, 0, 0, 0, 73, 80, 84, 86, 93, 97, 104, 112, 116, 122, 123, 128, 143, 148, 148, 165, 165, 177, 178, 187, 187, 188, 194, 195, 204, 204, 217, 240, 244, 256, 257, 285, 306, 317, 333, 344, 354, 389, 401, 408, 432, 472, 473, 480, 487, 504, 505, 519, 531, 544, 568, 699, 735], "ζ = 1/4*": [-124, -109, -85, -84, 25, 30, 51, 69, 73, 79, 84, 97, 99, 107, 109, 116, 124, 128, 134, 138, 145, 146, 155, 168, 170, 174, 180, 187, 188, 190, 203, 206, 206, 217, 243, 245, 251, 257, 287, 304, 316, 328, 346, 352, 397, 401, 407, 428, 471, 472, 485, 492, 504, 504, 522, 531, 544, 562, 704, 729], "ζ = 1/2": [-99, -99, -84, -84, 49, 49, 62, 62, 73, 73, 94, 94, 103, 103, 116, 116, 126, 126, 136, 136, 142, 142, 160, 160, 167, 167, 178, 178, 190, 190, 206, 206, 214, 214, 246, 246, 251, 251, 294, 294, 321, 321, 348, 348, 401, 401, 415, 415, 471, 471, 493, 493, 504, 504, 529, 529, 548, 548, 716, 716]}}, "density_of_states": {"bin_width_cm-1": 40, "percent_of_modes": [1, 9, 11, 12, 12, 6, 6, 5, 5, 3, 4, 3, 6, 6, 2, 0, 0, 3, 0], "percent_imaginary": 6.7}, "mean_frequency_cm-1": null, "zero_point_energy_meV_per_atom": null, "vibrational_entropy_J_per_K_mol_atoms": null, "isochoric_heat_capacity_J_per_K_mol_atoms": null}, "ground_state": {"method": "r²SCAN", "program": "our DFT code", "energy_above_hull_meV_per_atom": 83, "magnetic_order": "ferromagnetic", "kind_of_order_is_decided_in_this_method": false}, "notes_on_the_results": {"notes": ["The imaginary modes weren't calculated again with more k-points, although too few can make one where the bands are steep.", "There are imaginary modes at 8 of the 8 wavevectors that were calculated. The lowest calculated mode is 142i cm⁻¹ at Γ. It has 47% of its kinetic energy on Ta, 42% on O and 12% on Sr. O moves furthest. So in r²SCAN the crystal would distort at 0 K, but that functional can invent such a mode in a magnetic metal. In our test it gave a stable ferromagnet (hcp Co) a mode of about 250i cm⁻¹ in two codes, where PBEsol has a real one at 266 cm⁻¹.", "The sums over the modes don't count as values, since they need every mode to be real. With every imaginary mode, which is 6.7% of all, taken as a real one of the same size, the sums over the zone give a mean frequency of 259 cm⁻¹, a zero-point energy of 48.2 meV per atom, and at 298 K an entropy of 27.4 and a heat capacity of 21.3 J/(K·mol of atoms). The lowest gap in the spectrum runs from 231 to 239 cm⁻¹.", "It's calculated as a metal, without LO–TO splitting, so if the real crystal has a gap, the top of each band of modes may be too low.", "The forces are those of its calculated ferromagnetic order at 0 K.", "The remaining notes are on the crystal's structure and ground state.", "The magnetic order is undecided, since the lowest states are too close to rank with confidence.", "The crystal's carriers and moments are those of holes in its anions' p bands. A functional without exact exchange spreads such holes too far, and so can a hybrid on the same symmetric structure. A real crystal would probably trap them, on single anions or in bonds between two, and not be a magnetic metal."]}, "run_times": {"this_property": ["Our DFT code, r²SCAN single point, 146 runs (spin-polarised): from 44 s (20 atoms, 288 k-points) to 10 min (40 atoms, 144 k-points) on 16 vCPUs, summing to 8.6 h.", "phonopy, phonon spectrum and thermal properties from given force constants (20 atoms): 2 s on 4 vCPUs (AMD EPYC).", "phonopy, phonon density of states from given force constants (20 atoms): 2 s on 4 vCPUs (AMD EPYC).", "phonopy, phonon dispersion from given force constants (20 atoms): 1 s on 4 vCPUs (AMD EPYC).", "Together these used 138 vCPU-hours."]}}